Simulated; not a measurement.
{"formula": "Au8Ga3", "space_group": "Cmmm", "property": "Bader charges", "method": {"name": "r²SCAN, with Bader's analysis of the density", "program": "our DFT code", "known_error": "In our tests on over 100 crystals, our DFT code's and VASP's mean charges of an element differed by 0.01 e in the median, and by about 0.3 e at most, in perchlorates, where our DFT code's match a calculation with all the electrons."}, "notes": ["A Bader charge is not an oxidation state: in a salt it's usually smaller, and in an alloy it also counts how the atoms share the space.", "Our own script averages the atoms' charges, and gives any maximum of the density on a bond between two like atoms of a non-metal or metalloid to those atoms.", "Electrons between the atoms, as in an electride, count as an atom's unless the density has a maximum there.", "The values leave out spin–orbit coupling."], "caution": "The crystal's structure or ground state is in some doubt; see the notes after the results.", "values": {"mean_charges_e": {"Au": -0.31, "Ga": 0.83}, "mean_basin_volumes_Å3": {"Au": 22.0, "Ga": 11.8}}, "structure": {"cell": {"a": 7.743, "b": 8.44, "c": 6.477}, "sites": [["Au", "8n", 0, 0.252, 0.2242], ["Au", "8o", 0.2666, 0, 0.2491], ["Ga", "2a", 0, 0, 0], ["Ga", "4f", 0.25, 0.25, 0.5]], "relaxed_in": "r²SCAN", "starting_structure": "a calculated one from the Alexandria database"}, "ground_state": {"method": "r²SCAN", "program": "our DFT code", "energy_above_hull_meV_per_atom": 73, "magnetic_order": "none"}, "notes_on_the_results": {"notes": ["The remaining notes are on the crystal's structure and ground state.", "Another structure of this formula, one built by analogy with a form of Au₈Al₃, in space group R-3c, lies 41 meV per atom below the crystal."]}, "run_times": {"this_property": ["Our DFT code, r²SCAN single point with Bader charges (11 atoms, 432 k-points): 58 s on 4 vCPUs (Intel Xeon)."]}}